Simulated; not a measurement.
{"material": "amorphous SiO₂/largely crystalline HfO₂ with an oxide layer of 75% V and 25% Sc", "family": "dipole layers between amorphous silica and largely crystalline hafnia", "design": {"dopant": "V", "codopant": "Sc", "share": 25}, "added_cations_1e14_per_cm2": {"Sc": 1.81, "V": 5.44}, "method": "Learned potentials made this structure. NEP89 quenched the two films, and PET-MAD relaxed them, and then, with every mass set to 25 u, melted the middle of the stack at 5000 K, held it at 3200 K for 4.5 ps, cooled it to 1400 K in 9 ps and then to 100 K, and relaxed it. r²SCAN at 500 eV (PAW, Γ point, dipole correction) then relaxed it for up to 12 steps, towards 0.12 eV/Å. Atoms tagged 0 stayed where the potentials put them, and those tagged 2 moved as one body. The undoped stacks' and crystalline oxides' values were calculated beforehand in the DFT code, with the same PAW files. A threshold shift is the vacuum step of a blank, which is the same stack with a layer of HfO₂, less this stack's.", "check_against_measurements": "This method missed its check: for six elements, differences between mean shifts were 0.32 V off, where 0.25 was allowed and predicting no change gives 0.44. That supports a large change's direction, and not its size. The other quantities are unchecked. Measured with Sc alone, in other stacks: −0.05 V for a whole film of its oxide, with fixed charge taken out (Adachi et al., ECS Transactions 11(4), 157, 2007). No measured shift was compared for V.", "limits": "There is no silicon channel, gate metal or fixed charge, and the layer was put at the interface by hand. The potentials have no explicit long-range electrostatics. PET-MAD's energies favour large dipoles more than r²SCAN's do, so it probably exaggerates differences between layers. The slab's free faces can set its gap. The melt's height is fixed by an assumed volume for each oxide, which the added thickness mostly repeats.", "note": "This is one small glass. Its step scatters from glass to glass by 0.6 to 1.2 V, depending on the layer, so only the mean of many is a prediction. A state's shares are as the DFT code divides it among the atoms, and another division would give other shares.", "zero_of_the_shifts": "The blank only adds HfO₂ to HfO₂, which should shift nothing, yet its vacuum step lies 0.26 ± 0.05 V from that of the stack with no layer, for an unknown cause. So the zero of these shifts is unsure by about that much, and those from the blank were mostly more negative than the measured ones. This layer's mean shift is negative from the blank and positive from the stack with no layer, so the calculation doesn't show which way it moves a threshold.", "threshold_shift_of_all_cells_V": {"mean": -0.127, "standard_error": 0.072, "cells": 121, "mean_from_the_stack_with_no_layer": 0.141}, "r2SCAN": {"vacuum_step_hafnia_less_silica_eV": -3.131, "slab_gap_eV": 0.825, "highest_filled_state_shares": {"O": 0.94, "Si": 0.04, "Hf": 0.0, "V": 0.01, "Sc": 0.01}, "lowest_empty_state_shares": {"O": 0.23, "Si": 0.0, "Hf": 0.01, "V": 0.76, "Sc": 0.0}, "threshold_shift_V": 1.441, "largest_force_left_eV_per_angstrom": 0.058, "dopants": {"Sc": {"effective_coordination_number": 3.99, "oxygen_bond_angstrom": 2.013, "share_of_its_oxygens_on_Si": 0.44, "share_of_its_oxygens_on_Hf": 0.33}, "V": {"effective_coordination_number": 3.8, "oxygen_bond_angstrom": 1.722, "share_of_its_oxygens_on_Si": 0.14, "share_of_its_oxygens_on_Hf": 0.57}}, "Si_O_Si_bridges": 43, "oxygens_on_one_Si": 10, "O_O_bonds": 0}, "structure_from_the_learned_potentials": {"cell_angstrom": [10.5, 10.5, 30.0], "elements": "O O O O O O O O O Si O O Si Si O Si Si Si O O O O O O O Si O O O O O Si O O O O O O O O O O Si Si Si O Si O O O Si O O O Si Si O O Si Si Si O Si O Si Si O O Si O Si Si O Hf O O O O O O O Hf Hf O O O Hf Hf O Hf O O O Hf Hf O Hf O O O Hf O O O O O O Hf O O O O Hf O O Hf O Hf Hf O O O O Hf O Hf O O O O O Hf O Hf Hf O Hf Hf O Hf O Hf O O O O O O O V O V V V O O O O O Sc Sc V V O O O O O O O", "tags": "10010001001010111010110111011000110111100011001000000010111011111011000022212112122111212112221111111212121121222111112212211211122222122122212211111111111111111111111111", "positions_angstrom": [[1.728, 1.294, 10.719], [7.977, 2.748, 7.048], [0.426, 9.484, 7.63], [2.298, 8.847, 15.434], [2.584, 2.646, 5.92], [4.185, 0.449, 6.381], [9.515, 9.741, 5.443], [1.758, 5.5, 10.124], [2.039, 4.202, 7.946], [7.746, 1.691, 8.243], [0.026, 0.394, 18.928], [6.371, 1.012, 7.786], [2.622, 0.648, 9.542], [0.568, 9.525, 6.004], [2.023, 1.067, 15.595], [5.299, 5.104, 9.86], [0.94, 5.589, 11.523], [9.56, 9.828, 8.418], [6.253, 8.179, 12.813], [1.297, 8.131, 5.506], [8.604, 6.44, 10.124], [4.246, 0.741, 9.873], [8.597, 4.931, 5.806], [8.683, 8.285, 12.063], [7.457, 2.001, 9.81], [2.052, 1.675, 12.278], [0.085, 3.268, 6.418], [7.841, 9.539, 14.225], [1.79, 5.317, 12.839], [8.351, 9.051, 7.662], [9.152, 0.88, 8.248], [5.559, 10.349, 7.039], [6.176, 2.246, 12.166], [3.674, 9.496, 20.586], [2.138, 6.81, 7.682], [2.699, 9.496, 9.469], [9.673, 9.032, 9.831], [8.864, 2.136, 11.922], [0.756, 2.421, 12.901], [9.245, 4.48, 8.39], [2.243, 1.184, 8.072], [7.773, 6.522, 7.757], [9.875, 3.234, 12.521], [5.16, 7.501, 11.799], [9.147, 3.828, 6.882], [1.614, 5.299, 5.623], [7.435, 1.596, 11.388], [8.038, 7.598, 5.42], [1.598, 0.23, 5.67], [6.657, 4.666, 9.017], [1.607, 3.85, 6.428], [4.051, 5.562, 8.94], [10.165, 6.702, 6.786], [6.602, 9.758, 5.899], [4.871, 3.217, 12.128], [1.216, 6.734, 6.347], [3.447, 2.452, 12.411], [0.282, 7.072, 11.387], [4.345, 9.594, 9.612], [2.69, 1.112, 6.503], [9.432, 7.698, 10.777], [3.883, 7.066, 12.599], [7.52, 9.201, 12.672], [3.575, 4.453, 15.637], [2.309, 9.013, 19.838], [8.066, 5.465, 8.938], [4.768, 3.791, 10.618], [4.924, 8.738, 10.783], [8.619, 6.443, 6.384], [5.19, 9.317, 8.271], [2.451, 5.576, 8.694], [8.099, 9.102, 6.05], [5.556, 3.969, 22.762], [4.087, 7.47, 24.15], [2.791, 2.223, 24.524], [6.258, 5.712, 20.955], [5.233, 9.22, 24.575], [8.141, 7.163, 18.179], [2.843, 7.489, 19.865], [8.086, 3.971, 22.572], [0.433, 7.159, 16.431], [6.673, 5.72, 23.053], [1.422, 2.223, 23.05], [6.206, 2.17, 21.02], [3.577, 4.244, 18.573], [4.521, 6.94, 15.206], [1.424, 9.222, 23.047], [2.302, 5.679, 19.197], [10.484, 2.22, 24.576], [4.981, 0.56, 20.624], [8.864, 9.062, 20.23], [2.792, 9.224, 24.522], [2.79, 5.726, 24.523], [4.086, 0.47, 24.152], [4.76, 3.699, 20.459], [2.135, 9.407, 18.288], [4.719, 3.864, 16.941], [6.274, 9.287, 20.953], [9.723, 4.796, 16.086], [8.97, 5.818, 20.34], [4.659, 7.402, 20.81], [2.836, 7.472, 22.565], [0.208, 9.758, 16.605], [5.231, 5.719, 24.575], [8.418, 4.535, 18.246], [8.041, 5.722, 24.529], [8.01, 0.612, 18.976], [10.176, 4.059, 20.556], [0.306, 3.972, 22.763], [1.061, 9.131, 20.886], [0.307, 7.472, 22.762], [10.485, 9.221, 24.575], [9.337, 7.471, 24.155], [5.626, 5.75, 17.342], [0.472, 2.216, 21.017], [7.777, 2.626, 18.079], [3.816, 5.526, 20.663], [9.478, 0.826, 20.559], [4.085, 3.969, 24.153], [8.087, 0.471, 22.57], [8.79, 2.668, 19.939], [8.043, 2.223, 24.53], [8.088, 7.47, 22.571], [9.818, 5.955, 17.772], [0.468, 7.246, 18.934], [6.674, 2.222, 23.055], [1.063, 5.671, 20.988], [4.09, 1.855, 17.308], [3.739, 2.057, 20.317], [2.836, 0.472, 22.566], [5.558, 0.472, 22.763], [9.339, 0.47, 24.154], [0.308, 0.471, 22.759], [1.422, 5.723, 23.049], [6.97, 5.719, 19.073], [5.233, 2.22, 24.58], [6.674, 9.221, 23.052], [7.178, 9.064, 18.936], [5.56, 7.47, 22.762], [9.336, 3.971, 24.156], [8.042, 9.224, 24.528], [10.01, 7.505, 20.677], [2.834, 3.972, 22.568], [10.484, 5.722, 24.577], [5.764, 7.505, 19.18], [6.104, 3.698, 18.869], [3.038, 6.984, 17.44], [7.134, 3.761, 16.129], [4.483, 0.067, 15.398], [2.806, 10.477, 14.792], [5.781, 8.585, 16.812], [4.679, 7.154, 16.787], [9.535, 0.193, 17.531], [1.4, 8.479, 16.856], [9.264, 1.731, 16.916], [0.565, 4.567, 18.768], [7.817, 6.309, 15.096], [8.244, 9.476, 17.153], [10.258, 4.428, 11.504], [7.468, 8.289, 15.603], [3.507, 5.526, 13.786], [5.112, 0.594, 17.01], [8.315, 4.675, 15.182], [8.984, 3.894, 13.757], [2.38, 0.272, 13.118], [6.527, 1.408, 16.793], [7.341, 10.499, 11.703], [5.447, 10.432, 18.689], [4.991, 4.372, 13.212], [5.76, 6.296, 10.862]]}, "structure_after_r2SCAN": {"cell_angstrom": [10.5, 10.5, 30.0], "elements": "O O O O O O O O O Si O O Si Si O Si Si Si O O O O O O O Si O O O O O Si O O O O O O O O O O Si Si Si O Si O O O Si O O O Si Si O O Si Si Si O Si O Si Si O O Si O Si Si O Hf O O O O O O O Hf Hf O O O Hf Hf O Hf O O O Hf Hf O Hf O O O Hf O O O O O O Hf O O O O Hf O O Hf O Hf Hf O O O O Hf O Hf O O O O O Hf O Hf Hf O Hf Hf O Hf O Hf O O O O O O O V O V V V O O O O O Sc Sc V V O O O O O O O", "tags": "10010001001010111010110111011000110111100011001000000010111011111011000022212112122111212112221111111212121121222111112212211211122222122122212211111111111111111111111111", "positions_angstrom": [[1.697, 1.27, 10.695], [7.977, 2.748, 7.048], [0.426, 9.484, 7.63], [2.382, 8.891, 15.393], [2.584, 2.646, 5.92], [4.185, 0.449, 6.381], [9.515, 9.741, 5.443], [1.76, 5.525, 10.126], [2.039, 4.202, 7.946], [7.746, 1.691, 8.243], [0.077, 0.462, 18.841], [6.371, 1.012, 7.786], [2.609, 0.623, 9.525], [0.568, 9.525, 6.004], [2.082, 1.096, 15.572], [5.298, 5.103, 9.851], [0.91, 5.577, 11.495], [9.56, 9.828, 8.418], [6.232, 8.191, 12.818], [1.297, 8.131, 5.506], [8.588, 6.435, 10.135], [4.224, 0.724, 9.884], [8.597, 4.931, 5.806], [8.648, 8.287, 12.046], [7.446, 2.033, 9.805], [2.026, 1.667, 12.237], [0.085, 3.268, 6.418], [7.831, 9.621, 14.149], [1.74, 5.292, 12.827], [8.351, 9.051, 7.662], [9.152, 0.88, 8.248], [5.559, 10.349, 7.039], [6.148, 2.242, 12.171], [3.72, 9.607, 20.514], [2.138, 6.81, 7.682], [2.69, 9.474, 9.458], [9.67, 9.031, 9.836], [8.826, 2.108, 11.934], [0.729, 2.399, 12.88], [9.245, 4.48, 8.39], [2.243, 1.184, 8.072], [7.773, 6.522, 7.757], [9.864, 3.213, 12.462], [5.145, 7.499, 11.79], [9.147, 3.828, 6.882], [1.614, 5.299, 5.623], [7.395, 1.601, 11.364], [8.038, 7.598, 5.42], [1.598, 0.23, 5.67], [6.657, 4.666, 9.017], [1.607, 3.85, 6.428], [4.051, 5.562, 8.94], [10.165, 6.702, 6.786], [6.602, 9.758, 5.899], [4.843, 3.213, 12.124], [1.216, 6.734, 6.347], [3.414, 2.447, 12.385], [0.245, 7.057, 11.413], [4.333, 9.584, 9.602], [2.69, 1.112, 6.503], [9.416, 7.699, 10.767], [3.857, 7.077, 12.587], [7.486, 9.222, 12.61], [3.518, 4.641, 15.674], [2.363, 9.121, 19.755], [8.066, 5.465, 8.938], [4.765, 3.8, 10.627], [4.914, 8.727, 10.775], [8.619, 6.443, 6.384], [5.19, 9.317, 8.271], [2.451, 5.576, 8.694], [8.099, 9.102, 6.05], [5.555, 4.068, 22.674], [4.085, 7.569, 24.061], [2.79, 2.322, 24.436], [6.301, 5.797, 20.867], [5.232, 9.318, 24.487], [8.217, 7.246, 18.112], [2.889, 7.596, 19.789], [8.085, 4.07, 22.484], [0.51, 7.197, 16.311], [6.672, 5.818, 22.965], [1.421, 2.322, 22.961], [6.251, 2.273, 20.925], [3.653, 4.338, 18.53], [4.616, 7.03, 15.118], [1.422, 9.32, 22.959], [2.358, 5.791, 19.103], [10.483, 2.318, 24.488], [5.04, 0.667, 20.513], [8.909, 9.144, 20.143], [2.791, 9.323, 24.434], [2.789, 5.824, 24.435], [4.085, 0.568, 24.064], [4.797, 3.803, 20.354], [2.2, 9.498, 18.204], [4.748, 3.989, 16.858], [6.307, 9.384, 20.87], [9.794, 4.801, 16.0], [9.011, 5.902, 20.282], [4.706, 7.514, 20.714], [2.835, 7.57, 22.477], [0.269, 9.784, 16.555], [5.23, 5.818, 24.487], [8.493, 4.628, 18.165], [8.04, 5.821, 24.44], [8.068, 0.698, 18.878], [10.217, 4.154, 20.432], [0.305, 4.071, 22.675], [1.105, 9.219, 20.796], [0.306, 7.571, 22.674], [10.484, 9.32, 24.487], [9.336, 7.57, 24.067], [5.689, 5.853, 17.255], [0.515, 2.319, 20.93], [7.829, 2.718, 17.948], [3.855, 5.633, 20.597], [9.525, 0.922, 20.441], [4.084, 4.068, 24.065], [8.085, 0.57, 22.482], [8.854, 2.762, 19.814], [8.041, 2.322, 24.442], [8.087, 7.569, 22.482], [9.879, 6.031, 17.64], [0.521, 7.336, 18.813], [6.673, 2.32, 22.967], [1.093, 5.789, 20.895], [4.194, 1.976, 17.189], [3.782, 2.152, 20.242], [2.835, 0.57, 22.478], [5.557, 0.57, 22.675], [9.338, 0.569, 24.065], [0.306, 0.57, 22.671], [1.42, 5.822, 22.961], [7.033, 5.806, 18.991], [5.232, 2.319, 24.491], [6.673, 9.32, 22.964], [7.236, 9.151, 18.841], [5.559, 7.569, 22.674], [9.335, 4.069, 24.068], [8.041, 9.322, 24.44], [10.066, 7.584, 20.563], [2.833, 4.07, 22.48], [10.482, 5.82, 24.489], [5.824, 7.594, 19.103], [6.172, 3.787, 18.773], [3.056, 7.074, 17.36], [7.196, 3.825, 16.074], [4.549, 0.128, 15.313], [2.859, 10.526, 14.736], [5.823, 8.65, 16.76], [4.72, 7.239, 16.698], [9.591, 0.252, 17.43], [1.476, 8.506, 16.79], [9.343, 1.795, 16.827], [0.631, 4.678, 18.67], [7.901, 6.372, 15.066], [8.283, 9.555, 17.056], [10.253, 4.389, 11.433], [7.471, 8.354, 15.487], [3.451, 5.551, 13.75], [5.188, 0.687, 16.897], [8.378, 4.727, 15.109], [8.988, 3.932, 13.683], [2.371, 0.27, 13.084], [6.63, 1.434, 16.661], [7.284, 10.496, 11.628], [5.509, 10.537, 18.593], [4.929, 4.343, 13.243], [5.747, 6.277, 10.887]]}, "run_times": ["melt and quench of 2 cells with the learned potential PET-MAD, 64 runs (170 atoms): 3,135 to 6,532 s each on 4 vCPUs (AMD EPYC).", "r²SCAN relaxation, 127 runs (170 atoms): 95 to 1,466 s each on 16 vCPUs (AMD EPYC, Intel Xeon).", "HSE06 single point, 4 runs (170 atoms): 606 to 835 s each on 16 vCPUs (AMD EPYC)."]}